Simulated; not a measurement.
{"formula": "ZrTi5Ga3", "space_group": "P6_3/mcm", "property": "electric field gradients and quadrupole couplings", "method": {"name": "r²SCAN", "program": "dft", "known_error": "In our tests on 74 crystals, none a known magnet or with a U, 83 quadrupole couplings lay typically 10% from the measured ones, but small ones can be far off, and in four salts with nearly degenerate d orbitals Fe's Mössbauer splittings were mostly 1.6 to 3 times too large."}, "notes": ["The gradients are for atoms at rest. Vzz is the tensor's principal value of largest size. A coupling is the size of eQVzz/h, for the isotope's tabulated quadrupole moment Q (Stone, IAEA, INDC(NDS)-0833, 2021). A site's number counts its element's sites in the structure's order.", "The remaining notes are on the crystal's structure and ground state.", "r²SCAN can give a metal moments that are too large, or that the real one lacks, and can choose the wrong order."], "caution": "Some of these results are doubtful; see the notes after them.", "values": {"sites": {"Zr": {"Vzz_1e21_V_per_m2": 7.68, "asymmetry": 0.0, "isotope": "91Zr", "quadrupole_coupling_size_MHz": 32.7, "highest_NQR_line_MHz": 9.8}, "Ti1": {"Vzz_1e21_V_per_m2": -1.04, "asymmetry": 0.0, "isotope": "49Ti", "quadrupole_coupling_size_MHz": 6.2, "highest_NQR_line_MHz": 1.33}, "Ti2": {"Vzz_1e21_V_per_m2": 3.22, "asymmetry": 0.91, "isotope": "49Ti", "quadrupole_coupling_size_MHz": 19.3, "highest_NQR_line_MHz": 3.76}, "Ga": {"Vzz_1e21_V_per_m2": -3.05, "asymmetry": 0.92, "Vzz_axis": "at right angles to c (towards a neighbouring Ti)", "isotope": "69Ga", "quadrupole_coupling_size_MHz": 12.6, "highest_NQR_line_MHz": 7.14}}}, "structure": {"cell": {"a": 7.901, "c": 5.584}, "sites": [["Zr", "2b", 0, 0, 0], ["Ti", "4d", "1/3", "2/3", 0], ["Ti", "6g", 0.3399, 0, 0.25], ["Ga", "6g", 0.6659, 0, 0.25]], "relaxed_in": "r²SCAN", "starting_structure": "a calculated one from the Alexandria database"}, "ground_state": {"method": "r²SCAN", "program": "dft", "energy_above_hull_meV_per_atom": 36, "magnetic_order": "antiferromagnetic"}, "notes_on_the_results": {"notes": ["By Löwdin's projections, Ga's p orbital along the axis of Vzz holds 0.96 electrons, and the two across it 0.94 each on average. These counts move charge from anions to cations, so they compare only between sites with like neighbours, and to about 0.03 electron. In our tests an imbalance of under 0.2 electron followed the gradient poorly.", "At Zr, Ti1 and Ti2, a coarser mesh of k-points may change the gradient by up to a quarter, or by 0.04 × 10²¹ V/m² where it is small.", "The gradients are those of the magnetic state, whose order, uneven filling of the orbitals or slight distortion can give a site a gradient or an asymmetry that the structure's symmetry forbids. Where it makes a site's atoms differ, the largest is given. Vzz runs from −1.04 to −0.88 at Ti1. An NQR line leaves out the hyperfine field of that order, which would split it.", "Where the asymmetry is near 1, Vzz's sign and axis say little."]}, "run_times": {"this_property": ["r²SCAN single point with electric field gradients, 6 runs (18 atoms, spin-polarised): from 92 s (441 k-points) to 14 min (768 k-points) on 16 vCPUs, summing to 41 min.", "r²SCAN single point, 2 runs (18 atoms, 480 k-points, spin-polarised): 5.4 to 10 min each on 16 vCPUs (Intel Xeon).", "Together these used 15 vCPU-hours."]}}